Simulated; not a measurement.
{"formula": "MgFe6Ge4", "space_group": "R-3m", "property": "magnetic ground state among collinear orders", "method": {"name": "r²SCAN", "program": "dft", "known_error": "On metals of V to Ni other than oxides and halides in our tests, it told rightly whether a magnet has a net moment or is an antiferromagnet in 82 of 96, made strong magnets' net moments 14% too large on average, and gave moments to 13 of 22 that have no magnetic order. Its competing phases and elements may have used any of our builds. Put on one zero, their energies agreed within 0.13 meV per atom in nine of ten, but about one magnetic run in fifty ended in another state."}, "notes": ["The moments are spins alone, and a site's is that within a sphere whose radius is about 0.4 of its atom's shortest bond.", "A label such as Ge1 counts that element's sites, in the structure's order.", "r²SCAN puts the magnetic metals Cr, Fe and Co too low in energy beside many of their compounds, so one that has been made can seem unstable, most of all where that element is among its competing phases.", "Plain r²SCAN's moments in the antiferromagnetic metals that we tested were about right where the measured ones are large, but 1 to 2 μB too high where those are about 2 μB or less. Plain r²SCAN also gives moments, small or large, to many metals that have no magnetic order."], "caution": "Some of these results are doubtful; see the notes after them.", "values": {"magnetic_order": "antiferromagnetic", "kind_of_order_is_decided_in_this_method": true, "net_moment_μB_per_formula_unit": 0.0, "site_moments_μB": {"Fe": [2.66, -2.66], "Ge1": [0.09, -0.09]}, "list_of_orders": [{"order": "the ground state's order (spins opposed in none of the Fe–Fe pairs at 2.49 Å, none at 2.61 Å, none at 2.88 Å and all at 4.20 Å)", "energy_meV_per_magnetic_atom": -15.6}, {"order": "spins opposed in none of the Fe–Fe pairs at 2.49 Å, none at 2.61 Å, all at 2.88 Å and all at 4.20 Å", "energy_meV_per_magnetic_atom": -2.9}, {"order": "parallel spins", "energy_meV_per_magnetic_atom": 0}, {"order": "spins opposed in none of the Fe–Fe pairs at 2.49 Å, none at 2.61 Å, all at 2.88 Å and none at 4.20 Å", "energy_meV_per_magnetic_atom": 37}]}, "structure": {"cell": {"a": 5.091, "c": 19.932}, "sites": [["Mg", "3a", 0, 0, 0], ["Fe", "18h", 0.1625, 0.8375, 0.4361], ["Ge", "6c", 0, 0, 0.1306], ["Ge", "6c", 0, 0, 0.333]], "relaxed_in": "r²SCAN", "starting_structure": "a calculated one from the Open Quantum Materials Database"}, "ground_state": {"method": "r²SCAN", "program": "dft", "energy_above_hull_meV_per_atom": 50}, "notes_on_the_results": {"notes": ["By their coarse meshes of k-points, the list's energies can be several meV off.", "Spins are parallel out to 3.92 Å, and opposed in all of the Fe–Fe pairs at 4.10 Å and in none at 4.41 Å. The spins form (001) layers 2.5 to 4.1 Å apart, two up and two down.", "This is the lowest state found from 14 collinear starts. The list's distances and energies, per Fe, are from rougher runs with fewer k-points, on the structure relaxed from parallel spins. With the two compared states relaxed and with the full k-points, this state lies 22 meV per Fe below parallel spins. The list leaves out further states, from +109 up."]}}